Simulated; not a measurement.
{"formula": "Ba2CaPdO6", "space_group": "Fm-3m", "property": "magnetocrystalline anisotropy and orbital moments", "method": {"name": "r²SCAN with spin–orbit coupling, by second variation with a local stand-in for r²SCAN's exchange–correlation kernel in the spins' response", "program": "dft", "known_error": "On 20 ferromagnetic metals in our tests, given their measured structures and orders, it had the measured easy direction for 15 and the anisotropy constant within a factor of two for 10, but another order can reverse its sign."}, "notes": ["These values belong to the calculated collinear order, which may well not be the real one, and another order would have others.", "The finest k-mesh has 343 points, with 89 empty bands and a smearing of 0.1 eV.", "By its cubic symmetry the crystal has no anisotropy of second order.", "The remaining notes are on the crystal's structure and ground state.", "Without a U, r²SCAN can turn an insulating oxide or halide with moments into a metal.", "r²SCAN can give a metal moments that are too large, or that the real one lacks, and can choose the wrong order."], "values": {"anisotropy_constant_MJ_per_m3": null}, "structure": {"cell": {"a": 8.362}, "sites": [["Ba", "8c", 0.25, 0.25, 0.25], ["Ca", "4a", 0, 0, 0], ["Pd", "4b", 0.5, 0.5, 0.5], ["O", "24e", 0.2674, 0, 0]], "relaxed_in": "r²SCAN", "starting_structure": "a calculated one from the Alexandria database"}, "ground_state": {"method": "r²SCAN", "program": "dft", "energy_above_hull_meV_per_atom": 91, "magnetic_order": "ferromagnetic"}, "notes_on_the_results": {"notes": ["None of the figures below is given as a value, since it is an oxide or a halide that comes out as a metal, which is often false and then spoils the anisotropy.", "Spin–orbit coupling is added to the collinear state by second variation. In r²SCAN the spin moments within atomic spheres are Pd 0.50, O 0.21 μB. The net spin moment gives μ₀M = 0.16 T.", "Orbital moments within atomic spheres, in second variation, with the spins along a, and positive where parallel to the atom's spin: Pd 0.061; O 0.010 μB."]}, "run_times": {"this_property": ["r²SCAN single point with force-theorem magnetic anisotropy (10 atoms, 7×7×7 k-mesh, spin-polarised): 44 s on 4 vCPUs (Intel Xeon)."]}}